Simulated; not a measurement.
{"formula": "YMn2P2", "space_group": "I4/mmm", "property": "electric field gradients and quadrupole couplings", "method": {"name": "r²SCAN", "program": "dft", "known_error": "In our tests on 74 crystals, none a known magnet or with a U, 83 quadrupole couplings lay typically 10% from the measured ones, but small ones can be far off, and in four salts with nearly degenerate d orbitals Fe's Mössbauer splittings were mostly 1.6 to 3 times too large."}, "notes": ["The gradients are for atoms at rest. Vzz is the tensor's principal value of largest size. A coupling is the size of eQVzz/h, for the isotope's tabulated quadrupole moment Q (Stone, IAEA, INDC(NDS)-0833, 2021).", "The gradients are those of the magnetic state, whose order, uneven filling of the orbitals or slight distortion can give a site a gradient or an asymmetry that the structure's symmetry forbids. Where it makes a site's atoms differ, the largest is given. An NQR line leaves out the hyperfine field of that order, which would split it.", "The remaining notes are on the crystal's structure and ground state.", "A non-collinear magnetic order, of which none was calculated, may be lower.", "r²SCAN can give a metal moments that are too large, or that the real one lacks, and can choose the wrong order."], "caution": "Some of these results are doubtful; see the notes after them.", "structure": {"cell": {"a": 3.79, "c": 11.211}, "sites": [["Y", "2a", 0, 0, 0], ["Mn", "4d", 0, 0.5, 0.25], ["P", "4e", 0, 0, 0.3736]], "relaxed_in": "r²SCAN", "starting_structure": "a calculated one from the Alexandria database"}, "values": {"sites": {"Y": {"Vzz_1e21_V_per_m2": 2.7, "asymmetry": 0.77}, "Mn": {"Vzz_1e21_V_per_m2": 3.67, "asymmetry": 0.0, "Vzz_axis": "along c", "isotope": "55Mn", "quadrupole_coupling_size_MHz": 29.3, "highest_NQR_line_MHz": 8.8}, "P": {"Vzz_1e21_V_per_m2": 2.41, "asymmetry": 0.38}}}, "ground_state": {"method": "r²SCAN", "program": "dft", "energy_above_hull_meV_per_atom": 152, "magnetic_order": "antiferromagnetic"}, "notes_on_the_results": {"notes": ["By Löwdin's projections, Mn's d orbitals hold 5.85 electrons, and dxy + dx²−y² − (dxz + dyz)/2 − dz² is +0.08, with z along the axis of Vzz. These counts move charge from anions to cations, so they compare only between sites with like neighbours, and to about 0.03 electron. A positive imbalance makes Vzz more positive, but uneven p orbitals, which aren't counted, often outweigh it.", "At Y and P, a coarser mesh of k-points may change the gradient by up to a quarter, or by 0.04 × 10²¹ V/m² where it is small.", "The remaining notes are on the crystal's structure and ground state.", "In its magnetic order, a distortion strains the crystal by up to 2.6% and shifts atoms by up to 0.06 Å, which is averaged out in the structure that is given."]}, "run_times": {"this_property": ["r²SCAN single point with electric field gradients, 2 runs (10 atoms, spin-polarised): 35 s (1,152 k-points) and 74 s (2,880 k-points) on 16 vCPUs (AMD EPYC).", "r²SCAN single point (10 atoms, 648 k-points, spin-polarised): 26 s on 16 vCPUs (AMD EPYC).", "Together these used 36 vCPU-minutes."]}}